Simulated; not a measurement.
{"formula": "Ag0.75Hf0.25", "space_group": "P6_3/mmc", "property": "random alloy", "of": {"alloy": "Ag1-xHfx", "x": 0.25}, "method": {"name": "r²SCAN on a special quasirandom cell of 60 atoms, at 0 K and without the entropy of mixing", "program": "The DFT code, and icet 4.0 for the arrangement", "known_error": "In our tests on eight alloys of two metals, the mixing energy missed the measured or fitted one by 17 meV per atom on average, and by 48 in Cu–Au."}, "notes": ["Neither end member was found to have moments, and the cell was calculated without spin.", "The distances are means over each shared site's 12 nearest atoms.", "The formation energy is relative to fcc Ag and hcp Hf."], "structure": {"cell": {"a": 2.958, "c": 4.838}, "sites": [[{"Ag": 0.75, "Hf": 0.25}, "2c", "1/3", "2/3", 0.25]], "relaxed_in": "r²SCAN", "starting_structure": "one between the relaxed Ag and Hf, both begun in the structure of Ag, which is a measured one from the Crystallography Open Database"}, "values": {"mixing_energy_meV_per_atom": 86.0, "interaction_parameter_eV_per_shared_site": 0.459, "formation_energy_eV_per_atom": 0.089, "density_g_per_cm3": 11.38, "volume_Å3_per_atom": 18.32, "volume_above_vegards_law_percent": -1.0, "mean_nearest_neighbour_distances_Å": {"Ag–Ag": 2.95, "Ag–Hf": 2.97, "Hf–Hf": 3.02}}, "ground_state": {"method": "r²SCAN", "program": "dft", "energy_above_hull_meV_per_atom": 144}, "notes_on_the_results": {"notes": ["Among measured and predicted phases the hull is of HfAg (P4/nmm) and Ag in its lowest form, and lies 58 meV per atom below the end members in this structure, from which the mixing energy is taken.", "The mixing energy takes the end members on the cell's own k-points, and would be 85.9 meV per atom with them on their usual meshes. In our tests on small cells of metals, the k-points left errors of up to 4 meV per atom in the mixing energy.", "The structure is the supercell's average, in Ag's symmetry, and the atoms lie up to 0.27 Å from its sites. A learned potential took the relaxation's first steps, and DFT finished it.", "Another structure of this formula, one from Alexandria in space group P4/nmm, lies 107 meV per atom below the crystal. That structure has a formation energy of −0.018 eV per atom and 18.6 Å³ per atom, and is listed with 8 atoms in its primitive cell. On its own mesh of k-points, that structure's gap is zero in r²SCAN."]}, "run_times": {"this_property": ["r²SCAN single point, 3 runs (2 atoms): from 5 s (320 k-points, spin-polarised) to 5 s (2,025 k-points, light settings) on 4 vCPUs (AMD EPYC), summing to 15 s.", "r²SCAN relaxation, 2 runs (2 atoms): 9 s (3,179 k-points, 5 steps) and 18 s (7,406 k-points, 7 steps) on 4 vCPUs (Intel Xeon).", "r²SCAN single point with band energies (2 atoms, 1,568 k-points, bands at 468 k-points): 5 s on 4 vCPUs (AMD EPYC).", "The learned potential PET-MAD, first guess at the structure, which DFT may not use (2 atoms): 11 s on 4 vCPUs (AMD EPYC).", "r²SCAN single point, 6 runs (2 atoms): from 5 s (245 k-points, spin-polarised) to 51 s (3,000 k-points) on 4 vCPUs (AMD EPYC), summing to 1.7 min.", "r²SCAN single point (60 atoms, 100 k-points): 5.0 min on 16 vCPUs (AMD EPYC).", "r²SCAN relaxation, 4 runs (2 atoms): from 5 s (847 k-points, 2 steps) to 14 s (5,733 k-points, 4 steps) on 4 vCPUs (AMD EPYC), summing to 37 s.", "r²SCAN relaxation (60 atoms, 48 k-points, 5 steps): 6.3 min on 16 vCPUs (AMD EPYC).", "r²SCAN single point with band energies (2 atoms, 1,152 k-points, bands at 356 k-points): 7 s on 4 vCPUs (AMD EPYC).", "The learned potential PET-MAD, relaxations of the shaken end members, with the choice of their supercell (60 atoms): 28 s on 4 vCPUs (AMD EPYC).", "icet and the learned potential PET-MAD, search for a special quasirandom structure, and its relaxation to start DFT from (60 atoms): 37 s on 4 vCPUs (AMD EPYC).", "Together these used 3.3 vCPU-hours.", "Its runs, timed or not, include those on its pure end members."]}}